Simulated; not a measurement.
{"formula": "Ba2YCr3O8", "space_group": "P4/mmm", "property": "relaxed structure and formation energy", "method": {"name": "r²SCAN+U (U = 1 eV on Cr)", "program": "dft", "known_error": "On oxides and halides with a U in our tests, it missed measured formation enthalpies by 0.03 eV per atom and volumes by 1% on average. Its competing phases and elements may have used any of our builds. Put on one zero, their energies agreed within 0.13 meV per atom in nine of ten, but about one magnetic run in fifty ended in another state."}, "notes": ["A learned potential took the relaxation's first steps, and DFT finished it. No distortion of lower symmetry was looked for, except any that an order of spins or orbitals brings, so the crystal may be unstable against one.", "The hull is built from a list of measured and predicted phases of these elements, in the same method. Most of those were relaxed by a learned potential and then loosely by DFT, which in a few left the potential's cell as it was.", "The energies of the metals with a U, and of O₂, F₂ and Cl₂, each have a shift that is fitted to measured formation enthalpies.", "The states at the Fermi level are averaged over about 0.1 eV.", "A label such as Cr1 counts that element's sites, in the structure's order.", "The formation energy is relative to bcc Ba, hcp Y (ferromagnetic in r²SCAN, unlike the real metal; the moments lower that metal by about 40 meV per Y atom), Cr's fitted energy and O₂'s fitted energy.", "Our list of phases has no other structure of this formula, so none was compared.", "The relaxed crystal is itself among the listed phases, one from the Materials Project.", "r²SCAN+U can choose the wrong magnetic order, or give one to a crystal that really has none."], "caution": "Some of these results are doubtful; see the notes after them.", "structure": {"cell": {"a": 3.92, "c": 11.508}, "sites": [["Ba", "2g", 0, 0, 0.3356], ["Y", "1a", 0, 0, 0], ["Cr", "1d", 0.5, 0.5, 0.5], ["Cr", "2h", 0.5, 0.5, 0.1588], ["O", "2e", 0, 0.5, 0.5], ["O", "2h", 0.5, 0.5, 0.3209], ["O", "4i", 0, 0.5, 0.1219]], "relaxed_in": "r²SCAN+U (U = 1 eV on Cr)", "before_relaxation": {"source": "a calculated one from the Materials Project", "space_group": "P4/mmm", "cell": {"a": 3.974, "c": 11.808}, "sites": [["Ba", "2g", 0, 0, 0.3381], ["Y", "1a", 0, 0, 0], ["Cr", "1d", 0.5, 0.5, 0.5], ["Cr", "2h", 0.5, 0.5, 0.1576], ["O", "2e", 0, 0.5, 0.5], ["O", "2h", 0.5, 0.5, 0.3197], ["O", "4i", 0, 0.5, 0.1192]]}}, "values": {"formation_energy_eV_per_atom": -2.804, "energy_above_hull_meV_per_atom": 80, "band_gap_eV": 0.0, "states_at_fermi_level_per_eV_per_atom": 0.12, "unenhanced_sommerfeld_coefficient_mJ_per_K2_per_mol_of_atoms": 0.28, "density_g_per_cm3": 6.08, "volume_Å3_per_atom": 12.63, "magnetic_order": "ferrimagnetic", "kind_of_order_is_decided_in_this_method": true, "net_moment_μB_per_formula_unit": 3.4, "dimensions_of_bonding": 3, "is_polar": false, "nearest_neighbours_Å": {"Cr–O": 1.87, "Y–O": 2.41, "Ba–O": 2.72}, "neighbours": {"Ba": "12 O (4 at 2.72, 4 at 2.78 and 4 at 3.14 Å) [BaO₁₂ cuboctahedron]", "Y": "8 O at 2.41 Å [YO₈ cube]", "Cr1": "6 O (4 at 1.96 and 2 at 2.06 Å) [CrO₆ octahedron]", "Cr2": "5 O (1 at 1.87 and 4 at 2.01 Å) [CrO₅ square pyramid]", "O1 and O2": "2 Cr at 1.87 to 2.06 Å (180° apart) and 4 Ba at 2.72 to 2.78 Å", "O3": "2 Cr at 2.01 Å (156° apart), 2 Y at 2.41 Å and 2 Ba at 3.14 Å"}, "shortest_distances_of_other_pairs_Å": {"Y–Cr": 3.32, "Ba–Cr": 3.36, "Cr–Cr": 3.66, "Ba–Ba": 3.78, "Ba–Y": 3.86, "Y–Y": 3.92}, "lowest_mixture_of_other_formulas": [{"formula": "BaCr2O4", "space_group": "Pmmn", "share_of_atoms": 0.5, "formation_energy_eV_per_atom": -2.611, "structure_is_from": "the Materials Project"}, {"formula": "BaYCrO4", "space_group": "Pnma", "share_of_atoms": 0.5, "formation_energy_eV_per_atom": -3.157, "structure_is_by_analogy": true}], "energy_above_that_mixture_meV_per_atom": 80}, "notes_on_the_results": {"notes": ["Through its 12 O, Ba shares faces with 5 Ba, 1 Y and 8 Cr, and corners with 8 Ba and 4 Y. Through its 8 O, Y shares faces with 2 Ba, edges with 4 Y and 8 Cr, and corners with 8 Ba. Through its 6 O, Cr1 shares faces with 8 Ba, and corners with 6 Cr (Cr–O–Cr 180°). Through its 5 O, Cr2 shares faces with 4 Ba, edges with 4 Y, and corners with 5 Cr (Cr–O–Cr 156 to 180°).", "Occupations of the d shells' natural orbitals, out of 1 for each spin, with U = 1 eV on Cr: Cr1, majority 0.98 × 2, 0.88, 0.33, 0.28 and minority 0.27, 0.22, 0.14, 0.13 × 2; Cr2, majority 0.99, 0.97 × 2, 0.37, 0.31 and minority 0.22, 0.20, 0.13 × 2, 0.09.", "The electrons with a U may settle in several states, and this is the lowest that a search found in this cell.", "The crystal comes out as a metal with its U, which suits insulators: a U favours moments, and an order of charges or orbitals that would open a gap can be missed."]}, "run_times": {"relaxation_and_ground_state": ["The learned potential PET-OMat, first guess at the structure, which DFT may not use (14 atoms): 13 s on 4 vCPUs (AMD EPYC).", "r²SCAN+U single point, 22 runs: from 10 s (14 atoms, 50 k-points, spin-polarised) to 40 s (28 atoms, 64 k-points, spin-polarised, light settings) on 4 vCPUs, summing to 7.0 min.", "r²SCAN+U single point, 7 runs (spin-polarised): from 12 s (28 atoms, 64 k-points, light settings) to 52 s (28 atoms, 300 k-points) on 16 vCPUs, summing to 2.4 min.", "r²SCAN+U search for the lowest filling of the orbitals, 2 runs (14 atoms, 16 k-points, spin-polarised, light settings): 11 s each on 4 vCPUs.", "r²SCAN+U relaxation, 3 runs (spin-polarised): from 15 s (14 atoms, 196 k-points, 6 steps) to 46 s (28 atoms, 120 k-points, 6 steps) on 16 vCPUs, summing to 79 s.", "r²SCAN+U single point with band energies, 2 runs (14 atoms, 600 k-points, spin-polarised): 12 s (bands at 6 k-points) and 22 s (bands at 126 k-points) on 16 vCPUs (AMD EPYC).", "Together these used 98 vCPU-minutes."]}}